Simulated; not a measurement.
{"material": "amorphous SiO₂/largely crystalline HfO₂ with an oxide layer of 75% Sr and 25% La", "family": "dipole layers between amorphous silica and largely crystalline hafnia", "design": {"dopant": "La", "codopant": "Sr", "share": 75}, "added_cations_1e14_per_cm2": {"La": 1.81, "Sr": 5.44}, "method": "Learned potentials made this structure. NEP89 quenched the two films, and PET-MAD relaxed them, and then, with every mass set to 25 u, melted the middle of the stack at 5000 K, held it at 3200 K for 4.5 ps, cooled it to 1400 K in 9 ps and then to 100 K, and relaxed it. r²SCAN at 500 eV (PAW, Γ point, dipole correction) then relaxed it for up to 12 steps, towards 0.12 eV/Å. Atoms tagged 0 stayed where the potentials put them, and those tagged 2 moved as one body. The undoped stacks' and crystalline oxides' values were calculated beforehand in the DFT code, with the same PAW files. A threshold shift is the vacuum step of a blank, which is the same stack with a layer of HfO₂, less this stack's.", "check_against_measurements": "This method missed its check: for six elements, differences between mean shifts were 0.32 V off, where 0.25 was allowed and predicting no change gives 0.44. That supports a large change's direction, and not its size. The other quantities are unchecked. Measured with Sr alone, in other stacks: the most negative of five caps of unknown dose (Kirsch et al., Applied Physics Letters, 2008), whose shifts were 0.25 to 0.6 V in size (Sivasubramani et al., VLSI Symposium 2007).", "limits": "There is no silicon channel, gate metal or fixed charge, and the layer was put at the interface by hand. The potentials have no explicit long-range electrostatics. PET-MAD's energies favour large dipoles more than r²SCAN's do, so it probably exaggerates differences between layers. The slab's free faces can set its gap. The melt's height is fixed by an assumed volume for each oxide, which the added thickness mostly repeats.", "note": "This is one small glass. Its step scatters from glass to glass by 0.6 to 1.2 V, depending on the layer, so only the mean of many is a prediction. A state's shares are as the DFT code divides it among the atoms, and another division would give other shares.", "zero_of_the_shifts": "The blank only adds HfO₂ to HfO₂, which should shift nothing, yet its vacuum step lies 0.26 ± 0.05 V from that of the stack with no layer, for an unknown cause. So the zero of these shifts is unsure by about that much, and those from the blank were mostly more negative than the measured ones.", "threshold_shift_of_all_cells_V": {"mean": -1.017, "standard_error": 0.077, "cells": 128, "mean_from_the_stack_with_no_layer": -0.752}, "r2SCAN": {"vacuum_step_hafnia_less_silica_eV": -0.12, "slab_gap_eV": 3.82, "highest_filled_state_shares": {"O": 0.94, "Si": 0.0, "Hf": 0.04, "La": 0.0, "Sr": 0.02}, "lowest_empty_state_shares": {"O": 0.63, "Si": 0.18, "Hf": 0.01, "La": 0.07, "Sr": 0.11}, "threshold_shift_V": -0.764, "largest_force_left_eV_per_angstrom": 0.486, "dopants": {"La": {"effective_coordination_number": 4.78, "oxygen_bond_angstrom": 2.385, "share_of_its_oxygens_on_Si": 0.55, "share_of_its_oxygens_on_Hf": 0.36}, "Sr": {"effective_coordination_number": 4.93, "oxygen_bond_angstrom": 2.507, "share_of_its_oxygens_on_Si": 0.25, "share_of_its_oxygens_on_Hf": 0.67}}, "Si_O_Si_bridges": 45, "oxygens_on_one_Si": 6, "O_O_bonds": 0}, "structure_from_the_learned_potentials": {"cell_angstrom": [10.5, 10.5, 29.0], "elements": "O Si O O O O Si O O O Si O O Si O O Si Si Si O O Si O O O Si Si O Si O O O Si O O Si Si O O Si O Si O Si O O O O Si Si O O Si O O Si O O Si O O O O O O O Si O O O Si O O O Hf O O O O O Hf O O Hf O O Hf O O O Hf O O O Hf O O O Hf O Hf O O O O O O O O O O O Hf O O Hf Hf Hf O O Hf O O Hf Hf Hf Hf Hf Hf Hf O O O Hf Hf Hf O O O O O O Hf O La O La Sr O O Sr O Sr O Sr O Sr O O O Sr", "tags": "01001000101100110111010010110011010010011000100000010010000101110110111111221222111211221221211221211122211212222211212222212122211111112111121211111111111111111", "positions_angstrom": [[7.891, 5.193, 6.249], [9.421, 1.821, 10.263], [6.822, 0.282, 7.979], [1.609, 0.13, 7.929], [1.866, 1.571, 10.216], [0.536, 1.276, 5.808], [8.693, 3.921, 6.913], [8.406, 7.182, 7.95], [3.408, 9.147, 11.691], [0.491, 7.145, 7.843], [9.016, 4.67, 10.04], [7.828, 1.849, 9.818], [2.058, 3.404, 5.299], [9.74, 7.282, 8.889], [9.85, 6.093, 10.001], [6.917, 8.787, 9.892], [4.563, 2.6, 8.188], [2.196, 8.083, 11.414], [3.12, 4.228, 10.171], [7.682, 4.802, 10.83], [5.439, 8.671, 7.682], [9.858, 9.413, 11.087], [3.94, 5.146, 5.16], [1.858, 6.798, 5.57], [2.007, 4.968, 9.25], [4.308, 0.776, 5.859], [6.828, 6.22, 13.415], [0.809, 8.933, 11.602], [6.03, 9.64, 8.833], [7.02, 7.79, 5.776], [5.958, 9.788, 12.068], [4.054, 1.226, 11.779], [7.302, 1.797, 8.245], [9.747, 8.748, 9.599], [4.41, 7.724, 5.414], [0.564, 7.515, 6.246], [7.027, 8.636, 11.524], [9.622, 7.086, 5.618], [4.414, 2.258, 5.11], [2.514, 1.908, 11.722], [9.723, 0.548, 11.201], [1.221, 1.483, 8.732], [6.127, 2.892, 8.285], [3.434, 6.524, 5.896], [8.321, 5.927, 13.959], [3.928, 3.719, 7.233], [5.436, 10.142, 5.502], [4.317, 1.161, 7.451], [8.194, 6.815, 6.37], [3.628, 3.622, 5.644], [8.135, 2.38, 6.961], [2.795, 3.616, 11.644], [0.884, 2.815, 6.228], [3.536, 6.479, 7.506], [10.114, 1.462, 8.857], [1.424, 10.497, 6.308], [8.848, 4.271, 8.474], [2.868, 0.084, 5.571], [5.616, 8.594, 6.065], [9.832, 3.333, 10.736], [0.703, 9.109, 5.989], [6.675, 7.169, 12.051], [1.667, 1.588, 12.97], [4.872, 10.331, 9.75], [10.112, 3.799, 6.14], [3.984, 2.934, 9.638], [3.01, 6.305, 9.04], [1.507, 2.741, 7.744], [4.139, 5.525, 10.079], [8.572, 8.924, 11.96], [4.548, 10.221, 11.352], [2.456, 7.596, 9.838], [4.147, 8.519, 17.87], [6.367, 8.631, 19.785], [10.044, 0.69, 22.36], [8.297, 10.074, 22.073], [9.996, 0.951, 20.172], [6.545, 9.752, 23.885], [8.295, 7.351, 21.881], [8.292, 2.101, 21.874], [10.11, 5.061, 18.312], [4.908, 6.22, 18.257], [6.431, 5.488, 16.512], [4.793, 8.605, 23.462], [8.188, 3.692, 18.041], [8.206, 0.96, 18.016], [1.293, 8.606, 23.466], [1.293, 4.828, 22.076], [1.335, 3.93, 18.53], [4.793, 10.075, 22.071], [8.293, 3.352, 23.46], [6.512, 6.124, 20.255], [8.294, 4.826, 22.074], [3.533, 6.766, 15.697], [8.137, 7.435, 19.842], [3.045, 2.059, 23.83], [3.048, 7.311, 23.838], [9.818, 2.899, 14.573], [6.544, 5.94, 22.365], [2.997, 1.372, 19.917], [10.043, 10.338, 18.018], [1.152, 9.221, 18.65], [4.791, 4.827, 22.074], [6.54, 7.312, 23.833], [6.543, 2.06, 23.828], [4.874, 3.502, 18.266], [6.616, 3.4, 20.072], [4.79, 7.352, 21.878], [2.998, 6.235, 20.229], [4.791, 2.101, 21.874], [10.04, 2.058, 23.833], [1.293, 10.076, 22.073], [3.043, 0.69, 22.359], [1.29, 7.354, 21.884], [1.116, 6.551, 18.051], [6.481, 4.852, 18.546], [8.295, 8.604, 23.464], [5.322, 7.24, 16.478], [3.042, 9.752, 23.886], [1.29, 2.103, 21.876], [4.792, 3.352, 23.46], [10.045, 9.751, 23.889], [10.041, 7.309, 23.842], [1.455, 7.517, 19.781], [10.043, 5.942, 22.368], [1.031, 2.349, 19.677], [1.292, 3.354, 23.462], [6.545, 0.689, 22.358], [3.042, 5.942, 22.366], [8.301, 2.319, 19.664], [10.075, 6.493, 20.186], [5.008, 0.611, 18.292], [6.654, 0.871, 20.204], [4.616, 7.539, 19.758], [6.77, 10.032, 18.389], [5.015, 2.124, 19.685], [6.543, 4.5, 23.888], [8.713, 9.048, 18.881], [5.941, 7.105, 14.478], [9.872, 3.574, 19.954], [3.109, 8.851, 20.124], [10.043, 4.499, 23.89], [3.11, 10.205, 18.377], [3.041, 4.5, 23.89], [3.727, 5.626, 13.734], [8.274, 6.251, 18.293], [0.144, 4.669, 14.003], [3.031, 4.857, 17.287], [0.804, 1.411, 17.919], [9.961, 5.232, 16.297], [1.697, 8.234, 16.271], [2.298, 4.261, 14.844], [7.872, 3.742, 15.655], [10.08, 9.476, 16.274], [8.587, 7.417, 16.036], [6.674, 8.745, 16.847], [1.283, 1.58, 15.332], [2.628, 10.404, 16.52], [2.223, 6.869, 12.448], [5.965, 4.828, 13.194], [6.054, 3.38, 11.283]]}, "structure_after_r2SCAN": {"cell_angstrom": [10.5, 10.5, 29.0], "elements": "O Si O O O O Si O O O Si O O Si O O Si Si Si O O Si O O O Si Si O Si O O O Si O O Si Si O O Si O Si O Si O O O O Si Si O O Si O O Si O O Si O O O O O O O Si O O O Si O O O Hf O O O O O Hf O O Hf O O Hf O O O Hf O O O Hf O O O Hf O Hf O O O O O O O O O O O Hf O O Hf Hf Hf O O Hf O O Hf Hf Hf Hf Hf Hf Hf O O O Hf Hf Hf O O O O O O Hf O La O La Sr O O Sr O Sr O Sr O Sr O O O Sr", "tags": "01001000101100110111010010110011010010011000100000010010000101110110111111221222111211221221211221211122211212222211212222212122211111112111121211111111111111111", "positions_angstrom": [[7.891, 5.193, 6.249], [9.433, 1.763, 10.248], [6.822, 0.282, 7.979], [1.609, 0.13, 7.929], [1.849, 1.554, 10.201], [0.536, 1.276, 5.808], [8.693, 3.921, 6.913], [8.406, 7.182, 7.95], [3.318, 9.147, 11.649], [0.491, 7.145, 7.843], [9.142, 4.63, 10.042], [7.845, 1.878, 9.807], [2.058, 3.404, 5.299], [9.74, 7.282, 8.889], [9.924, 6.078, 9.965], [6.971, 8.853, 9.864], [4.563, 2.6, 8.188], [2.154, 8.039, 11.325], [3.177, 4.245, 10.186], [7.961, 4.829, 11.072], [5.439, 8.671, 7.682], [9.782, 9.337, 11.112], [3.94, 5.146, 5.16], [1.858, 6.798, 5.57], [2.034, 4.963, 9.262], [4.308, 0.776, 5.859], [5.748, 6.501, 13.218], [0.722, 8.84, 11.653], [6.03, 9.64, 8.833], [7.02, 7.79, 5.776], [5.914, 9.899, 12.039], [3.929, 1.206, 11.808], [7.302, 1.797, 8.245], [9.714, 8.732, 9.604], [4.41, 7.724, 5.414], [0.564, 7.515, 6.246], [6.894, 8.685, 11.486], [9.622, 7.086, 5.618], [4.414, 2.258, 5.11], [2.404, 1.914, 11.729], [9.627, 0.474, 11.208], [1.221, 1.483, 8.732], [6.127, 2.892, 8.285], [3.434, 6.524, 5.896], [7.122, 6.392, 14.062], [3.928, 3.719, 7.233], [5.436, 10.142, 5.502], [4.317, 1.161, 7.451], [8.194, 6.815, 6.37], [3.628, 3.622, 5.644], [8.135, 2.38, 6.961], [2.748, 3.599, 11.618], [0.884, 2.815, 6.228], [3.536, 6.479, 7.506], [10.11, 1.377, 8.843], [1.424, 10.497, 6.308], [8.848, 4.271, 8.474], [2.868, 0.084, 5.571], [5.616, 8.594, 6.065], [9.953, 3.268, 10.634], [0.703, 9.109, 5.989], [6.178, 7.302, 11.835], [1.451, 1.638, 12.912], [4.839, 10.302, 9.739], [10.112, 3.799, 6.14], [4.027, 2.938, 9.657], [3.01, 6.315, 9.037], [1.507, 2.741, 7.744], [4.171, 5.556, 10.023], [8.47, 8.793, 11.965], [4.459, 10.231, 11.34], [2.447, 7.666, 9.72], [2.389, 8.831, 17.282], [4.648, 8.98, 19.212], [8.263, 1.061, 21.804], [6.515, 10.444, 21.517], [8.227, 1.288, 19.62], [4.763, 10.122, 23.328], [6.514, 7.721, 21.325], [6.511, 2.471, 21.317], [8.368, 5.334, 17.892], [3.258, 6.6, 17.695], [4.31, 5.409, 15.838], [3.012, 8.975, 22.906], [6.402, 4.03, 17.582], [6.456, 1.302, 17.473], [-0.488, 8.977, 22.909], [-0.488, 5.198, 21.519], [-0.305, 4.476, 18.397], [3.012, 10.445, 21.514], [6.512, 3.722, 22.903], [4.76, 6.456, 19.693], [6.513, 5.196, 21.517], [1.964, 7.082, 15.097], [6.374, 7.753, 19.246], [1.264, 2.43, 23.273], [1.267, 7.681, 23.282], [8.101, 3.207, 13.509], [4.762, 6.31, 21.808], [1.221, 1.658, 19.4], [8.361, 10.807, 17.477], [-0.573, 9.709, 18.185], [3.01, 5.197, 21.518], [4.759, 7.682, 23.276], [4.762, 2.43, 23.271], [2.959, 3.873, 17.854], [4.813, 3.728, 19.536], [3.009, 7.722, 21.322], [1.231, 6.632, 19.619], [3.01, 2.471, 21.317], [8.259, 2.428, 23.276], [-0.488, 10.446, 21.516], [1.262, 1.061, 21.802], [-0.491, 7.724, 21.327], [-0.751, 7.054, 17.447], [4.659, 5.097, 17.993], [6.514, 8.974, 22.908], [3.684, 7.511, 15.917], [1.261, 10.123, 23.329], [-0.491, 2.473, 21.319], [3.011, 3.722, 22.903], [8.264, 10.121, 23.332], [8.26, 7.679, 23.285], [-0.312, 7.926, 19.218], [8.262, 6.312, 21.811], [-0.714, 2.739, 19.173], [-0.489, 3.724, 22.905], [4.764, 1.059, 21.801], [1.261, 6.312, 21.81], [6.521, 2.634, 19.145], [8.286, 6.854, 19.623], [3.29, 0.968, 17.746], [4.902, 1.207, 19.659], [2.888, 7.884, 19.22], [5.04, 10.382, 17.824], [3.222, 2.452, 19.174], [4.762, 4.87, 23.331], [7.017, 9.314, 18.161], [4.61, 7.338, 14.005], [8.085, 3.895, 19.452], [1.395, 9.202, 19.584], [8.262, 4.869, 23.333], [1.443, 10.531, 17.895], [1.26, 4.87, 23.333], [2.764, 5.218, 13.755], [6.446, 6.571, 17.645], [-1.345, 5.041, 13.54], [1.205, 5.308, 16.884], [-1.099, 2.036, 17.328], [8.555, 5.036, 15.96], [0.188, 8.684, 15.628], [0.709, 4.367, 14.494], [6.433, 4.045, 15.223], [8.54, 10.024, 15.695], [7.144, 8.08, 15.818], [4.955, 9.116, 16.27], [-0.208, 1.994, 14.758], [0.911, 10.847, 16.076], [2.152, 6.68, 12.123], [5.208, 4.982, 12.939], [6.279, 3.352, 11.498]]}, "run_times": ["melt and quench of 2 cells with the learned potential PET-MAD, 64 runs (161 atoms): 2,054 to 5,359 s each on 4 vCPUs (AMD EPYC, Intel Xeon).", "r²SCAN relaxation, 128 runs (161 atoms): 134 to 1,491 s each on 16 vCPUs (AMD EPYC, Intel Xeon).", "HSE06 single point, 4 runs (161 atoms): 350 to 534 s each on 16 vCPUs (AMD EPYC)."]}